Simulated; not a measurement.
{"material": "PdCu3", "space_group": "Pm-3m (221)", "method": "Plane-wave PAW DFT in our DFT code, on a perfect, fully ordered crystal, which may really be disordered, or stable only at another pressure or temperature. The main method, r²SCAN, relaxed it at 0 K within its space group, and searched its primitive cell for a lower electronic or magnetic state. Its Fermi surface is in r²SCAN, PBEsol, LAK (the meta-GGA of Lebeda, Aschebrock and Kümmel), HSE06 and r²SCAN with spin–orbit coupling, all from that structure and any moments, with no further search. Spin–orbit coupling is left out unless it's named. The interpolated bands were cut into sheets at a row of energies, for a thermal mean at 295 K, and Chambers's formula was summed over the electrons' semiclassical orbits on them, without magnetic breakdown. Except in any section on phonons, the scattering isn't calculated. Every state is assumed to have either the same mean free path λ or the same relaxation time, whose size then cancels from the weak-field Hall coefficient. In r²SCAN, PBEsol, LAK, HSE06 and r²SCAN with spin–orbit coupling the sheets are the program's coarser ones, since the run with the usual ones failed. The Hall tensors for assumed scattering in r²SCAN, PBEsol, LAK, HSE06 and r²SCAN with spin–orbit coupling, at 295 K, and any bands' parts of them, come instead from further runs, in which our own code summed the weak-field limit of Chambers's formula over the sheets' triangles, with no orbits. Those sheets were cut at the usual accuracy, though in PBEsol, LAK and HSE06 without the program's optional refinement.", "definitions": "The Hall tensor R is that of E = (R B) × J, and is negative for electrons. Its mean is a third of its trace. The Hall density is 1/|eR|, from that mean, and counts the carriers only for a single round pocket. ρλ is the resistivity times an equal path, and its mean is that of the mean conductivity. The Hall mobility is the size of the mean R over the mean resistivity, so in an anisotropic metal it mixes directions. It's left out where the anisotropy is extreme, or puts it above the mobility for every choice of axes. The ballistic conductance is per area of the named plane. x lies along a, y in the plane of a and b, and z at right angles to both.", "tests": "Our tests, as shares of a Hall tensor's largest component (or of 0.5e-10 m³/C, if that is more), for assumed scattering: in the main method, finer meshes and sheets moved about 4,000 metals' tensors at 0 K by a median 0.3%, about one in 100 by over 10%, and the worst by 56%. Our own sum over the triangles stands in for the orbits where the usual sheets failed, where ρλ differs over tenfold between directions, or where the tensors at 0 and 295 K lie very far apart. In PBEsol, VASP with BoltzTraP2 repeated 131 cells of up to 8 atoms within a median 2.5% for equal paths and 5% for equal times, though a tenth were over about 20% off, and the worst 73%. The finer settings moved the mean transverse magnetoresistance at 100 T nm by a median 0.3% of itself and up to 20%, where it's over 0.001%. HSE06's k-mesh is twice as coarse as the others', and neither it nor the phonons' meshes were tested.", "lab_check": "Our Hall coefficients missed their lab check, which was fixed beforehand for equal paths. In 15 nonmagnetic compounds at room temperature, two of them silicides and none an aluminide, the main method's differed from the measured ones by a median 59%, with one sign wrong, and 5 of 14 elements' signs were wrong too. For equal times the compounds' differed by 57%, with no sign wrong. With the phonons' own scattering they differed by 39%, with no sign wrong, in the 14 that gave a value. Most of the measurements are of films or were read off figures, and three doubtful ones were left out. Other studies of three of our worst misses, which we looked for only afterwards, differ from those used by up to tenfold and lie nearer to ours, so these figures may overstate our errors up to twofold.", "series": ["The Cu–Pd system: Hall coefficients", "Crystals in Pm-3m with 3 Cu and 1 X in the primitive cell: Hall coefficients"], "with_the_phonons'_scattering": {"method": "The linearised Boltzmann equation was solved at 295 K, at each functional's own 0 K lattice and without spin–orbit coupling, with harmonic phonons and their couplings from density-functional perturbation theory. It leaves out thermal expansion, anharmonicity, defects and all other scattering. The mean free path is ρλ over the resistivity, averaged over three axes.", "by_method": {"r²SCAN": {"Hall_coefficient_1e-10_m3_C": -0.714, "resistivity_uohm_cm": 2.75, "mean_free_path_nm": 29.4, "Hall_mobility_cm2_V_s": 26.0, "cell_lengths_A": [3.672, 3.672, 3.672]}, "PBEsol": {"Hall_coefficient_1e-10_m3_C": -0.65, "resistivity_uohm_cm": 2.64, "mean_free_path_nm": 30.5, "Hall_mobility_cm2_V_s": 25.0, "cell_lengths_A": [3.654, 3.654, 3.654]}, "RPBE": {"Hall_coefficient_1e-10_m3_C": -0.822, "resistivity_uohm_cm": 3.27, "mean_free_path_nm": 26.1, "Hall_mobility_cm2_V_s": 25.0, "cell_lengths_A": [3.761, 3.761, 3.761]}}, "the_resistivity's_lab_check": "This method missed its lab check. At room temperature the main method differed from the measured phonon-limited resistivities of 10 compounds by a factor of 1.6 on average (7 too low). Studies of one compound can differ by 70%. It differed from 16 less certain values, most of which include defects' resistance, by a factor of 1.9 on average (15 too low)."}, "Hall_coefficient_at_295_K_for_assumed_scattering_1e-10_m3_C": {"r²SCAN": {"equal_mean_free_paths": -0.441, "equal_relaxation_times": -0.821}, "PBEsol": {"equal_mean_free_paths": -0.33, "equal_relaxation_times": -0.817}, "LAK": {"equal_mean_free_paths": -0.558, "equal_relaxation_times": -0.829}, "HSE06": {"equal_mean_free_paths": -0.206, "equal_relaxation_times": -0.89}, "r²SCAN with spin–orbit coupling": {"equal_mean_free_paths": -0.723, "equal_relaxation_times": -0.91}}, "its_mean_for_equal_paths": {"sign": "All 5 methods with a value have it negative, though they share that assumption.", "range_across_methods_1e-10_m3_C": 0.517, "as_percent_of_their_mean_size": 110.0}, "from_that_mean": {"r²SCAN": {"sign": "as of electrons", "Hall_density_1e22_per_cm3": 14.2, "Hall_density_per_atom": 1.75, "Hall_mobility_for_each_nm_of_path_cm2_V_s": 0.545}, "PBEsol": {"sign": "as of electrons", "Hall_density_1e22_per_cm3": 18.9, "Hall_density_per_atom": 2.34, "Hall_mobility_for_each_nm_of_path_cm2_V_s": 0.405}, "LAK": {"sign": "as of electrons", "Hall_density_1e22_per_cm3": 11.2, "Hall_density_per_atom": 1.39, "Hall_mobility_for_each_nm_of_path_cm2_V_s": 0.69}, "HSE06": {"sign": "as of electrons", "Hall_density_1e22_per_cm3": 30.4, "Hall_density_per_atom": 3.76, "Hall_mobility_for_each_nm_of_path_cm2_V_s": 0.235}, "r²SCAN with spin–orbit coupling": {"sign": "as of electrons", "Hall_density_1e22_per_cm3": 8.64, "Hall_density_per_atom": 1.07, "Hall_mobility_for_each_nm_of_path_cm2_V_s": 0.871}}, "by_band_in_r²SCAN_for_equal_paths": {"about": "The bands near the Fermi level, upwards in energy, but for those with next to no part. Two that a screw axis sticks together on a face of the zone count as one.", "bands": [{"percent_of_the_conductivity": 4.6, "part_of_the_mean_Hall_coefficient_1e-10_m3_C": 0.622}, {"percent_of_the_conductivity": 93.6, "part_of_the_mean_Hall_coefficient_1e-10_m3_C": -0.868}, {"percent_of_the_conductivity": 1.5, "part_of_the_mean_Hall_coefficient_1e-10_m3_C": -0.143}, {"percent_of_the_conductivity": 0.3, "part_of_the_mean_Hall_coefficient_1e-10_m3_C": -0.052}]}, "magnetoresistance": {"about": "The rise of the resistivity in a field, in % and to no finer than 0.001, for equal paths. It depends only on the field times the path. A mean is over fields and currents along x, y and z. These values have no lab check.", "transverse_mean": {"r²SCAN": {"100 T nm": 1.6, "1000 T nm": 19.0}, "PBEsol": {"100 T nm": 1.5, "1000 T nm": 19.0}, "LAK": {"100 T nm": 1.6, "1000 T nm": 18.0}, "HSE06": {"100 T nm": 1.5, "1000 T nm": 21.0}, "r²SCAN with spin–orbit coupling": {"100 T nm": 1.1, "1000 T nm": 17.0}}, "longitudinal_mean": {"r²SCAN": {"100 T nm": 0.24, "1000 T nm": 3.8}, "PBEsol": {"100 T nm": 0.23, "1000 T nm": 3.7}, "LAK": {"100 T nm": 0.25, "1000 T nm": 4.3}, "HSE06": {"100 T nm": 0.17, "1000 T nm": 3.1}, "r²SCAN with spin–orbit coupling": {"100 T nm": 0.21, "1000 T nm": 4.1}}}, "Fermi_surface": {"r²SCAN": {"rho_lambda_1e-16_ohm_m2": 8.09, "mean_speed_1e5_m_s": 8.49, "ballistic_conductance_1e15_S_m2": {"(001)": 0.886, "(110)": 0.958, "(111)": 0.933}}, "PBEsol": {"rho_lambda_1e-16_ohm_m2": 8.13, "mean_speed_1e5_m_s": 7.91, "ballistic_conductance_1e15_S_m2": {"(001)": 0.881, "(110)": 0.951, "(111)": 0.926}}, "LAK": {"rho_lambda_1e-16_ohm_m2": 8.08, "mean_speed_1e5_m_s": 8.79, "ballistic_conductance_1e15_S_m2": {"(001)": 0.887, "(110)": 0.959, "(111)": 0.931}}, "HSE06": {"rho_lambda_1e-16_ohm_m2": 8.76, "mean_speed_1e5_m_s": 11.1, "ballistic_conductance_1e15_S_m2": {"(001)": 0.822, "(110)": 0.885, "(111)": 0.884}}, "r²SCAN with spin–orbit coupling": {"rho_lambda_1e-16_ohm_m2": 8.3, "mean_speed_1e5_m_s": 8.46, "ballistic_conductance_1e15_S_m2": {"(001)": 0.863, "(110)": 0.933, "(111)": 0.911}}}, "at_0_K": {"Hall_coefficient_1e-10_m3_C": {"r²SCAN": {"equal_mean_free_paths": -0.559, "equal_relaxation_times": -0.823}}, "largest_change_of_a_component_with_finer_meshes_and_sheets_in_r²SCAN": {"equal_mean_free_paths": {"1e-10_m3_C": 0.002, "percent_of_the_largest_component": 0.3}, "equal_relaxation_times": {"1e-10_m3_C": 0.002, "percent_of_the_largest_component": 0.2}}}, "copper_calculated_likewise": {"Hall_coefficient_at_295_K_1e-10_m3_C": {"with_the_phonons'_scattering": {"r²SCAN": -0.399, "PBEsol": -0.389, "RPBE": -0.477}, "equal_mean_free_paths": {"r²SCAN": -0.357, "PBEsol": -0.358, "LAK": -0.35, "HSE06": -0.375}, "equal_relaxation_times": {"r²SCAN": -0.452, "PBEsol": -0.453, "LAK": -0.444, "HSE06": -0.472}}, "transverse_magnetoresistance_at_100_T_nm_percent": {"r²SCAN": 0.027, "PBEsol": 0.027, "LAK": 0.027, "HSE06": 0.028}}, "structure_in_r²SCAN": {"conventional_cell": {"lengths_A": [3.6723, 3.6723, 3.6723], "angles_deg": [90.0, 90.0, 90.0]}, "primitive_vectors_A": [[3.6723, 0.0, 0.0], [0.0, 3.6723, 0.0], [0.0, 0.0, 3.6723]], "fractional_sites": [["Pd", 0.0, 0.0, 0.0], ["Cu", 0.0, 0.5, 0.5], ["Cu", 0.5, 0.0, 0.5], ["Cu", 0.5, 0.5, 0.0]]}, "run_times": ["r²SCAN relaxation of the crystal, with a search for lower electronic states, in our DFT code (4 atoms): 30 s on 32 vCPUs (Intel Xeon).", "r²SCAN Fermi sheets at 295 K, with their orbits in a magnetic field, in our DFT code, in which at least one calculation stopped for want of memory: 35 s on 16 vCPUs (Intel Xeon).", "r²SCAN Fermi sheets at 295 K, with their orbits in a magnetic field, in our DFT code (4 atoms): 48 s on 16 vCPUs (Intel Xeon).", "r²SCAN Fermi sheets at 0 K, with their orbits in a magnetic field, in our DFT code, 2 runs (4 atoms): 29 to 66 s each on 16 vCPUs (Intel Xeon).", "PBEsol Fermi sheets at 295 K, with their orbits in a magnetic field, in our DFT code, in which at least one calculation stopped for want of memory: 18 s on 16 vCPUs (AMD EPYC).", "PBEsol Fermi sheets at 295 K, with their orbits in a magnetic field, in our DFT code (4 atoms): 37 s on 16 vCPUs (AMD EPYC 9755).", "LAK Fermi sheets at 295 K, with their orbits in a magnetic field, in our DFT code, in which at least one calculation stopped for want of memory: 29 s on 16 vCPUs (Intel Xeon).", "LAK Fermi sheets at 295 K, with their orbits in a magnetic field, in our DFT code (4 atoms): 52 s on 16 vCPUs (AMD EPYC 9755).", "HSE06 Fermi sheets at 295 K, with their orbits in a magnetic field, in our DFT code, in which at least one calculation stopped for want of memory: 58 s on 16 vCPUs (Intel Xeon).", "HSE06 Fermi sheets at 295 K, with their orbits in a magnetic field, in our DFT code (4 atoms): 50 s on 16 vCPUs (Intel Xeon).", "r²SCAN with spin–orbit coupling Fermi sheets at 295 K, with their orbits in a magnetic field, in our DFT code, in which at least one calculation stopped for want of memory: 80 s on 16 vCPUs (AMD EPYC).", "r²SCAN with spin–orbit coupling Fermi sheets at 295 K, with their orbits in a magnetic field, in our DFT code (4 atoms): 69 s on 16 vCPUs (AMD EPYC 9755).", "r²SCAN phonons and their Hall coefficient, in our DFT code (4 atoms): 307 s on 32 vCPUs (AMD EPYC).", "PBEsol relaxation of the crystal, with a search for lower electronic states, in our DFT code (4 atoms): 14 s on 32 vCPUs (AMD EPYC).", "PBEsol phonons and their Hall coefficient, in our DFT code (4 atoms): 168 s on 32 vCPUs (AMD EPYC).", "RPBE relaxation of the crystal, with a search for lower electronic states, in our DFT code (4 atoms): 16 s on 32 vCPUs (AMD EPYC).", "RPBE phonons and their Hall coefficient, in our DFT code (4 atoms): 189 s on 32 vCPUs (AMD EPYC).", "r²SCAN Fermi sheets at 295 K, for the sum over their triangles, in our DFT code (4 atoms): 120 s on 16 vCPUs (AMD EPYC).", "PBEsol Fermi sheets at 295 K, for the sum over their triangles, in our DFT code (4 atoms): 20 s on 16 vCPUs (AMD EPYC).", "LAK Fermi sheets at 295 K, for the sum over their triangles, in our DFT code (4 atoms): 80 s on 16 vCPUs (AMD EPYC).", "HSE06 Fermi sheets at 295 K, for the sum over their triangles, in our DFT code (4 atoms): 22 s on 16 vCPUs (AMD EPYC).", "r²SCAN with spin–orbit coupling Fermi sheets at 295 K, for the sum over their triangles, in our DFT code, 2 runs (4 atoms): 94 to 297 s each on 16 vCPUs (Intel Xeon)."]}